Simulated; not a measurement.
{"formula": "C14H12F3NO4", "space_group": "P-1", "property": "electric field gradients and quadrupole couplings", "method": {"name": "r²SCAN+rVV10", "program": "dft", "known_error": "In our tests on 74 crystals, 83 quadrupole couplings of various elements lay typically 10% from the measured ones, and within 25% four times in five, though small ones can be far off."}, "notes": ["The gradients are for atoms at rest. Vzz is the tensor's principal value of largest size. A coupling is the size of eQVzz/h, for the isotope's tabulated quadrupole moment Q (Stone, IAEA, INDC(NDS)-0833, 2021). A site's number counts its element's sites in the structure's order.", "Our tests had no ²H, and no ¹⁴N in a molecule. Where water or a CH₃, NH₃ or NH₄ group turns, a measured coupling is an average, and can be far smaller.", "The remaining notes are on the crystal's structure and ground state.", "In a crystal of molecules, the gap in r²SCAN+rVV10 was typically 35 to 45% narrower than by G₀W₀ in our tests."], "caution": "Some of these results are doubtful; see the notes after them.", "values": {"sites": {"C1": {"Vzz_1e21_V_per_m2": -3.41, "asymmetry": 0.38}, "C2": {"Vzz_1e21_V_per_m2": -1.08, "asymmetry": 0.77}, "C3": {"Vzz_1e21_V_per_m2": -3.63, "asymmetry": 0.03}, "C4": {"Vzz_1e21_V_per_m2": 3.1, "asymmetry": 0.18}, "C5": {"Vzz_1e21_V_per_m2": -1.54, "asymmetry": 0.74}, "C6": {"Vzz_1e21_V_per_m2": 3.37, "asymmetry": 0.43}, "C7": {"Vzz_1e21_V_per_m2": 3.12, "asymmetry": 0.11}, "C8": {"Vzz_1e21_V_per_m2": 2.31, "asymmetry": 0.29}, "C9": {"Vzz_1e21_V_per_m2": 2.66, "asymmetry": 0.94}, "C10": {"Vzz_1e21_V_per_m2": 0.74, "asymmetry": 0.59}, "C11": {"Vzz_1e21_V_per_m2": 4.91, "asymmetry": 0.02}, "C12": {"Vzz_1e21_V_per_m2": 2.21, "asymmetry": 0.35}, "C13": {"Vzz_1e21_V_per_m2": -3.63, "asymmetry": 0.15}, "C14": {"Vzz_1e21_V_per_m2": 5.24, "asymmetry": 0.08}, "H1": {"Vzz_1e21_V_per_m2": 2.86, "asymmetry": 0.06, "isotope": "2H", "quadrupole_coupling_size_MHz": 0.198, "highest_NQR_line_MHz": 0.151}, "H2": {"Vzz_1e21_V_per_m2": 2.78, "asymmetry": 0.03, "isotope": "2H", "quadrupole_coupling_size_MHz": 0.192, "highest_NQR_line_MHz": 0.146}, "H3": {"Vzz_1e21_V_per_m2": 2.87, "asymmetry": 0.05, "isotope": "2H", "quadrupole_coupling_size_MHz": 0.199, "highest_NQR_line_MHz": 0.152}, "H4": {"Vzz_1e21_V_per_m2": 2.88, "asymmetry": 0.07, "isotope": "2H", "quadrupole_coupling_size_MHz": 0.199, "highest_NQR_line_MHz": 0.153}, "H5": {"Vzz_1e21_V_per_m2": 2.79, "asymmetry": 0.1, "isotope": "2H", "quadrupole_coupling_size_MHz": 0.193, "highest_NQR_line_MHz": 0.149}, "H6": {"Vzz_1e21_V_per_m2": 2.82, "asymmetry": 0.03, "isotope": "2H", "quadrupole_coupling_size_MHz": 0.195, "highest_NQR_line_MHz": 0.148}, "H7": {"Vzz_1e21_V_per_m2": 2.62, "asymmetry": 0.1, "isotope": "2H", "quadrupole_coupling_size_MHz": 0.181, "highest_NQR_line_MHz": 0.14}, "H8": {"Vzz_1e21_V_per_m2": 2.74, "asymmetry": 0.09, "isotope": "2H", "quadrupole_coupling_size_MHz": 0.189, "highest_NQR_line_MHz": 0.146}, "H9": {"Vzz_1e21_V_per_m2": 2.69, "asymmetry": 0.09, "isotope": "2H", "quadrupole_coupling_size_MHz": 0.186, "highest_NQR_line_MHz": 0.144}, "H10": {"Vzz_1e21_V_per_m2": 2.75, "asymmetry": 0.03, "isotope": "2H", "quadrupole_coupling_size_MHz": 0.19, "highest_NQR_line_MHz": 0.144}, "H11": {"Vzz_1e21_V_per_m2": 2.74, "asymmetry": 0.09, "isotope": "2H", "quadrupole_coupling_size_MHz": 0.19, "highest_NQR_line_MHz": 0.146}, "H12": {"Vzz_1e21_V_per_m2": 2.68, "asymmetry": 0.09, "isotope": "2H", "quadrupole_coupling_size_MHz": 0.185, "highest_NQR_line_MHz": 0.143}, "O1": {"Vzz_1e21_V_per_m2": 13.5, "asymmetry": 0.06, "isotope": "17O", "quadrupole_coupling_size_MHz": 8.38, "highest_NQR_line_MHz": 2.51}, "O2": {"Vzz_1e21_V_per_m2": -14.7, "asymmetry": 0.09, "isotope": "17O", "quadrupole_coupling_size_MHz": 9.08, "highest_NQR_line_MHz": 2.72}, "O3": {"Vzz_1e21_V_per_m2": 15.0, "asymmetry": 0.39, "isotope": "17O", "quadrupole_coupling_size_MHz": 9.3, "highest_NQR_line_MHz": 2.71}, "O4": {"Vzz_1e21_V_per_m2": 16.8, "asymmetry": 0.59, "isotope": "17O", "quadrupole_coupling_size_MHz": 10.4, "highest_NQR_line_MHz": 2.95}, "N": {"Vzz_1e21_V_per_m2": -8.09, "asymmetry": 0.14, "Vzz_axis": "at 49° to its shortest bond (to C)", "isotope": "14N", "quadrupole_coupling_size_MHz": 4.0, "highest_NQR_line_MHz": 3.14}, "F1": {"Vzz_1e21_V_per_m2": 27.8, "asymmetry": 0.05}, "F2": {"Vzz_1e21_V_per_m2": 27.4, "asymmetry": 0.05}, "F3": {"Vzz_1e21_V_per_m2": 27.8, "asymmetry": 0.04}}}, "structure": {"cell": {"a": 7.677, "b": 8.838, "c": 9.947, "alpha": 91.05, "beta": 97.69, "gamma": 100.45}, "sites": [["C", "2i", 0.0374, 0.2876, 0.4848], ["C", "2i", 0.0964, 0.8326, 0.6966], ["C", "2i", 0.1278, 0.8765, 0.8451], ["C", "2i", 0.1506, 0.364, 0.7261], ["C", "2i", 0.1536, 0.3884, 0.5873], ["C", "2i", 0.1711, 0.9057, 0.592], ["C", "2i", 0.276, 0.5109, 0.5478], ["C", "2i", 0.2694, 0.4582, 0.822], ["C", "2i", 0.3102, 0.0367, 0.573], ["C", "2i", 0.3395, 0.7433, 0.1845], ["C", "2i", 0.3636, 0.2129, 0.1553], ["C", "2i", 0.3961, 0.6064, 0.6431], ["C", "2i", 0.3942, 0.5789, 0.7813], ["C", "2i", 0.4536, 0.7743, 0.3205], ["H", "2i", 0.0567, 0.2693, 0.758], ["H", "2i", 0.237, 0.6405, 0.1887], ["H", "2i", 0.2771, 0.5282, 0.4403], ["H", "2i", 0.2713, 0.4399, 0.9295], ["H", "2i", 0.2872, 0.1628, 0.0599], ["H", "2i", 0.2723, 0.8396, 0.158], ["H", "2i", 0.2761, 0.2546, 0.2195], ["H", "2i", 0.378, 0.8046, 0.3989], ["H", "2i", 0.4301, 0.1275, 0.2081], ["H", "2i", 0.418, 0.7231, 0.1046], ["H", "2i", 0.4913, 0.6997, 0.6104], ["H", "2i", 0.5164, 0.6773, 0.3528], ["O", "2i", 0.0836, 0.8279, 0.4752], ["O", "2i", 0.3342, 0.0834, 0.4614], ["O", "2i", 0.4039, 0.0954, 0.6904], ["O", "2i", 0.4922, 0.3384, 0.1183], ["N", "2i", 0.0343, 0.2884, 0.3526], ["F", "2i", 0.0511, 0.7626, 0.9168], ["F", "2i", 0.055, 0.0015, 0.8687], ["F", "2i", 0.301, 0.912, 0.8964]], "relaxed_in": "r²SCAN+rVV10", "starting_structure": "a measured one from the Crystallography Open Database"}, "ground_state": {"method": "r²SCAN+rVV10", "program": "dft", "energy_above_hull_meV_per_atom": 291, "magnetic_order": "none"}, "notes_on_the_results": {"notes": ["By Löwdin's projections, N's p orbital along the axis of Vzz holds 1.58 electrons, and the two across it 1.16 each on average. These counts move charge from anions to cations, so they compare only between sites with like neighbours, and to about 0.03 electron. In our tests such counts followed large changes of a gradient, but not always those of about 10%.", "Where the asymmetry is near 1, Vzz's sign and axis say little.", "The remaining notes are on the crystal's structure and ground state.", "Its volume ends 6% smaller than in the measured structure from which it began. The calculation leaves out thermal and zero-point expansion."]}, "run_times": {"this_property": ["r²SCAN+rVV10 single point with electric field gradients (68 atoms, 72 k-points): 40 s on 16 vCPUs (Intel Xeon).", "r²SCAN+rVV10 single point (68 atoms, 72 k-points): 39 s on 16 vCPUs (Intel Xeon).", "Together these used 21 vCPU-minutes."]}}